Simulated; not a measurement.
{"series": "SiH2(CH3)2* → SiH(CH3)2* + H*, on the clean faces of conductors", "what_changes": "the face", "about": "These values are gathered from the members' own records, and the series may have further members that aren't given here. A pair of members is compared in the methods that have both. The methods disagree on it if two put it in opposite orders, each by more than any stated margin, and it's otherwise too close to tell if one is within that margin. Signs are counted likewise. A percentage is null where the mean size is within the margin. Agreement between methods doesn't show that they're right.", "quantities": [{"quantity": "the reaction's energy, in eV", "methods_and_checks": ["Plane-wave PAW DFT. rev-vdW-DF2 made the structures and vibrations, from starts that learned potentials proposed, and r²SCAN+rVV10, optB88-vdW and RPBE are single points on those structures. optB88-vdW is close kin to rev-vdW-DF2, so their agreement shows little, and RPBE has no dispersion, so it binds large fragments too weakly. A star marks what is adsorbed. Each fragment is alone in its cell on a clean face, where a film that grows is crowded and rough. Energies are electronic, with no zero-point energy unless they say so. Against 9 binding energies of H, O and small molecules on Ru, Rh and Ir, derived from measurements, the mean absolute error was 0.33 eV (29% of the mean size) in rev-vdW-DF2, 0.49 (43%) in r²SCAN+rVV10, 0.33 (29%) in optB88-vdW and 0.29 (25%) in RPBE. In rev-vdW-DF2, all of them were too strong. RPBE's error is mostly that of NH₃ and two alkanes, which it binds too weakly or not at all. In rev-vdW-DF2, 7 differences between them of over 0.2 eV (0.61 on average) were 25% off, and 100% had the right sign. So rev-vdW-DF2 missed our pass mark (0.2 eV and 25%, with differences under 50% off and 85% right in sign). Trends between faces are barely tested. No measured case had a halogen, a precursor or a large ligand, or was on Mo or a compound."], "members": [{"member": "Co(0001)", "note": "SiH2(CH3)2* is taken as it lands from the gas, with no full bond from its Si to the slab. A form with one may be much lower, and may be the one in which it lands on another face.", "rev-vdW-DF2": -1.71, "r²SCAN+rVV10": -1.81, "optB88-vdW": -1.48, "RPBE": -1.14}, {"member": "Cu(111)", "rev-vdW-DF2": -0.34, "r²SCAN+rVV10": -0.42, "optB88-vdW": -0.33, "RPBE": -0.34}, {"member": "Mo(110)", "rev-vdW-DF2": -0.31, "r²SCAN+rVV10": -0.32, "optB88-vdW": -0.31, "RPBE": -0.3}, {"member": "Ni(111)", "note": "SiH2(CH3)2* is taken as it lands from the gas, with no full bond from its Si to the slab. A form with one may be much lower, and may be the one in which it lands on another face.", "rev-vdW-DF2": -1.78, "r²SCAN+rVV10": -1.88, "optB88-vdW": -1.56, "RPBE": -1.24}, {"member": "W(110)", "rev-vdW-DF2": -0.24, "r²SCAN+rVV10": -0.28, "optB88-vdW": -0.23, "RPBE": -0.25}], "agreement": {"margin": 0.05, "all methods but RPBE": {"on_each_member's_sign": {"agree": 5, "disagree": 0}, "on_each_pair's_order": {"agree": 8, "disagree": 0, "too_close_to_tell": 2}}, "all methods": {"on_each_member's_sign": {"agree": 5, "disagree": 0}, "on_each_pair's_order": {"agree": 8, "disagree": 0, "too_close_to_tell": 2}}, "r²SCAN+rVV10 against rev-vdW-DF2": {"on_each_member's_sign": {"agree": 5, "disagree": 0}, "on_each_pair's_order": {"agree": 8, "disagree": 0, "too_close_to_tell": 2}, "mean_difference": -0.066, "mean_absolute_difference_as_percent_of_the_mean_size": 7.5, "mean_absolute_difference_in_changes_between_members_as_percent_of_their_mean_size": 5.4}, "optB88-vdW against rev-vdW-DF2": {"on_each_member's_sign": {"agree": 5, "disagree": 0}, "on_each_pair's_order": {"agree": 9, "disagree": 0, "too_close_to_tell": 1}, "mean_difference": 0.094, "mean_absolute_difference_as_percent_of_the_mean_size": 10.7, "mean_absolute_difference_in_changes_between_members_as_percent_of_their_mean_size": 15.0}, "RPBE against rev-vdW-DF2": {"on_each_member's_sign": {"agree": 5, "disagree": 0}, "on_each_pair's_order": {"agree": 8, "disagree": 0, "too_close_to_tell": 2}, "mean_difference": 0.222, "mean_absolute_difference_as_percent_of_the_mean_size": 25.8, "mean_absolute_difference_in_changes_between_members_as_percent_of_their_mean_size": 37.9}}}, {"quantity": "the barrier, as the rise from the reactants to the highest of them, the top and the products, in eV", "methods_and_checks": ["Plane-wave PAW DFT. rev-vdW-DF2 made the structures and vibrations, from starts that learned potentials proposed, and r²SCAN+rVV10, optB88-vdW and RPBE are single points on those structures. optB88-vdW is close kin to rev-vdW-DF2, so their agreement shows little, and RPBE has no dispersion, so it binds large fragments too weakly. A star marks what is adsorbed. Each fragment is alone in its cell on a clean face, where a film that grows is crowded and rough. Energies are electronic, with no zero-point energy unless they say so. Against 15 barriers of small molecules on Ru, Rh, Ir and NiAl, derived from measurements (three are those of functionals that match molecular beams, one of them RPBE), the mean absolute error was 0.41 eV (46% of the mean size) in rev-vdW-DF2, 0.50 (55%) in r²SCAN+rVV10, 0.35 (39%) in optB88-vdW and 0.16 (18%) in RPBE. On average rev-vdW-DF2 put the 7 from the gas 0.56 eV (77%) too low, the 5 splittings on the surface 0.29 eV (31%) too low and the 3 recombinations 0.28 eV (22%) too high. In rev-vdW-DF2, 29 differences between them of over 0.2 eV (0.87 on average) were 58% off, and 86% had the right sign. So rev-vdW-DF2 missed our pass mark (0.2 eV and 25%, with differences under 50% off and 85% right in sign). RPBE met it. Trends between faces are barely tested. No measured case had a halogen, a precursor or a large ligand, or was on Mo or a silicide."], "members": [{"member": "Co(0001)", "note": "In DFT a rough band between a minimum of the reactants and one of the products showed no saddle above both, so the top is the highest minimum on it. Further bonds part past its top. SiH2(CH3)2* is taken as it lands from the gas, with no full bond from its Si to the slab. A form with one may be much lower, and may be the one in which it lands on another face. On PET-MAD the molecule broke as it landed in 88 of 112 tries, so it probably also has a faster way to split than this one.", "rev-vdW-DF2": 0.0, "r²SCAN+rVV10": 0.01, "optB88-vdW": 0.0, "RPBE": 0.0}, {"member": "Cu(111)", "rev-vdW-DF2": 0.07, "r²SCAN+rVV10": 0.03, "optB88-vdW": 0.11, "RPBE": 0.12}, {"member": "Mo(110)", "note": "On PET-MAD the molecule broke as it landed in 71 of 112 tries, so it probably also has a faster way to split than this one.", "rev-vdW-DF2": 0.02, "r²SCAN+rVV10": 0.02, "optB88-vdW": 0.02, "RPBE": 0.02}, {"member": "Ni(111)", "note": "In DFT a rough band between a minimum of the reactants and one of the products showed no saddle above both, so the top is the highest minimum on it. SiH2(CH3)2* is taken as it lands from the gas, with no full bond from its Si to the slab. A form with one may be much lower, and may be the one in which it lands on another face. On PET-MAD the molecule broke as it landed in 83 of 112 tries, so it probably also has a faster way to split than this one.", "rev-vdW-DF2": 0.0, "r²SCAN+rVV10": 0.0, "optB88-vdW": 0.0, "RPBE": 0.01}, {"member": "W(110)", "note": "On PET-MAD the molecule broke as it landed in 34 of 112 tries, so it probably also has a faster way to split than this one.", "rev-vdW-DF2": 0.04, "r²SCAN+rVV10": 0.04, "optB88-vdW": 0.06, "RPBE": 0.06}], "agreement": {"margin": 0.05, "all methods but RPBE": {"on_each_member's_sign": {"agree": 0, "disagree": 0, "too_close_to_tell": 5}, "on_each_pair's_order": {"agree": 0, "disagree": 0, "too_close_to_tell": 10}}, "all methods": {"on_each_member's_sign": {"agree": 0, "disagree": 0, "too_close_to_tell": 5}, "on_each_pair's_order": {"agree": 0, "disagree": 0, "too_close_to_tell": 10}}, "r²SCAN+rVV10 against rev-vdW-DF2": {"on_each_member's_sign": {"agree": 0, "disagree": 0, "too_close_to_tell": 5}, "on_each_pair's_order": {"agree": 0, "disagree": 0, "too_close_to_tell": 10}, "mean_difference": -0.006, "mean_absolute_difference_as_percent_of_the_mean_size": null, "mean_absolute_difference_in_changes_between_members_as_percent_of_their_mean_size": null}, "optB88-vdW against rev-vdW-DF2": {"on_each_member's_sign": {"agree": 1, "disagree": 0, "too_close_to_tell": 4}, "on_each_pair's_order": {"agree": 2, "disagree": 0, "too_close_to_tell": 8}, "mean_difference": 0.012, "mean_absolute_difference_as_percent_of_the_mean_size": null, "mean_absolute_difference_in_changes_between_members_as_percent_of_their_mean_size": null}, "RPBE against rev-vdW-DF2": {"on_each_member's_sign": {"agree": 1, "disagree": 0, "too_close_to_tell": 4}, "on_each_pair's_order": {"agree": 2, "disagree": 0, "too_close_to_tell": 8}, "mean_difference": 0.016, "mean_absolute_difference_as_percent_of_the_mean_size": null, "mean_absolute_difference_in_changes_between_members_as_percent_of_their_mean_size": null}}}]}